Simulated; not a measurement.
{"formula": "Cu4MnCl6F", "space_group": "F-43m", "property": "magnetic moments under pressure", "method": {"name": "r²SCAN+U (U = 1.7 eV on Mn), from cells of slightly less and more volume with the shape and atoms relaxed, at 0 K", "program": "dft", "known_error": "In our tests of r²SCAN on three strongly magnetic metals, the net moment's fall with pressure was within 12% of the measured one in two of them, but three times too small in YFe₂, and in 29 crystals whose d ln m/d ln V was 1 or more, another meta-GGA found no magnetic order in half, and typically differed by a factor of two in the rest."}, "notes": ["The remaining notes are on the crystal's structure and ground state.", "r²SCAN binds monovalent Cu in halides too weakly against divalent Cu and the metal, by 0.3 to 0.5 eV for each Cu atom in our tests against measurement. So it makes the real CuCl, CuBr and CuI unstable, and halides with less Cu too stable.", "r²SCAN+U can choose the wrong magnetic order, or give one to a crystal that really has none."], "caution": "The crystal's structure or ground state is in some doubt; see the notes after the results.", "values": {"log_moment_slope_with_log_volume": 0.28, "hydrostatic_bulk_modulus_GPa": 46.6}, "structure": {"cell": {"a": 10.232}, "sites": [["Cu", "16e", 0.3706, 0.3706, 0.3706], ["Mn", "4a", 0, 0, 0], ["Cl", "24f", 0.2447, 0, 0], ["F", "4c", 0.25, 0.25, 0.25]], "relaxed_in": "r²SCAN+U (U = 1.7 eV on Mn)", "starting_structure": "a calculated one, made by putting other elements into a structure from the Materials Project or the Crystallography Open Database and relaxing it with the learned potential PET-OMat"}, "ground_state": {"method": "r²SCAN+U", "program": "dft", "energy_above_hull_meV_per_atom": 113, "magnetic_order": "ferromagnetic"}, "notes_on_the_results": {"notes": ["With 2% less and more volume (steps of 0.02 in ln V), and the shape and atoms relaxed, in the same magnetic order, the pressure changes by +0.97 and −0.89 GPa, which is a bulk modulus of 46.6 GPa.", "The integral of the spin density's size, which is 0.47 μB per atom, changes by −0.58% when squeezed and by +0.53% when stretched, so d ln m/d ln V is 0.28. The net moment doesn't change.", "The remaining notes are on the crystal's structure and ground state.", "The Mn ions lie on a symmetry axis and, by a rough count from the net moment, may have their d level partly filled. Uniform strains that split it led to no clearly lower state, but no run started from a Jahn–Teller distortion that alternates from ion to ion. So r²SCAN+U could have missed a gap that needs such a distortion, or an order of the orbitals or charges.", "The ground state's Fermi level lies less than 0.1 eV below a gap of about 1.8 eV, with 1 hole between them for every 12 atoms.", "The crystal comes out as a metal with its U, which suits insulators: a U favours moments, and an order of charges or orbitals that would open a gap can be missed."]}, "run_times": {"this_property": ["r²SCAN+U relaxation in a fixed cell, 3 runs (12 atoms, 7×7×7 k-mesh, spin-polarised): from 27 s to 32 s (both of those: 3 steps) on 16 vCPUs (Intel Xeon), summing to 90 s."]}}